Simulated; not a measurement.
{"formula": "Ca2InSn", "space_group": "P4/mmm", "property": "orbital make-up of the electronic states", "method": {"name": "r²SCAN, with Löwdin's projections of the states", "program": "our DFT code", "known_error": "In our tests on 61 crystals, our DFT code and VASP agreed within 0.05 eV on a centre and 1 point on a share nine times in ten, but another choice of orbitals often changes a share by 10 to 60% of itself, and typically moves a centre by 0.1 eV, or by 0.3 for an early metal's d and 0.7 for a metal's p."}, "notes": ["Our DFT code projects the states on free atoms' orbitals, made orthogonal by Löwdin's method, and our own script averages over energy, so counts and shares are approximate.", "A shell's centre is the mean energy of the middle 80% of its filled states, over all its element's atoms, and its marks are the means around their 10% and 90% points. Its count includes its share of the bonds, so a formally empty shell has one too.", "Energies are from the Fermi level, and states are counted down to −17 eV. A shell may have gaps between its marks, so its centre is a mean and needn't be a level. Weight in a distant band can pull a mark far out, and the centre too.", "Densities of states are of both spins, and are converged to about 5%, except beside narrow peaks and in dips. Those at the Fermi level are averaged over about 0.1 eV, so beside a steep edge they take in its tail.", "The rest of the states lies in shells that aren't named, such as most elements' outer s, or in no orbital, as between the atoms. Most metals' empty p shells aren't projected on, so their neighbours' counts and shares take in part of that weight.", "The empty d shell of Ca is projected on for the shares, and not for the counts.", "The d shell of Ca is wide enough to take in part of the neighbours' states, so its weight at the Fermi level can be too high.", "These states are calculated without spin–orbit coupling, which would split In 5p and Sn 5p."], "values": {"filled_shells": {"In 5s": {"electrons_per_atom": 1.6, "centre_eV": -5.22, "lower_mark_eV": -7.2, "upper_mark_eV": -2.0}, "In 5p": {"electrons_per_atom": 2.7, "centre_eV": -1.81, "lower_mark_eV": -5.4, "upper_mark_eV": -0.5}, "Sn 5s": {"electrons_per_atom": 1.6, "centre_eV": -7.09, "lower_mark_eV": -8.1, "upper_mark_eV": -3.7}, "Sn 5p": {"electrons_per_atom": 3.6, "centre_eV": -1.82, "lower_mark_eV": -4.3, "upper_mark_eV": -0.6}}, "states_at_the_fermi_level_per_eV_per_atom": 0.31, "mean_states_per_eV_per_atom_in_ranges_from_the_fermi_level": {"−1.5 to 0 eV": 0.56, "−0.3 to 0 eV": 0.28, "0 to 0.3 eV": 0.4, "0 to 1.5 eV": 0.44}, "shares_at_the_fermi_level_percent": {"Ca 3d": 36, "In 5p": 34, "Sn 5p": 18, "In 5s": 6, "Sn 5s": 3, "the rest": 4}, "states_at_the_fermi_level_per_eV_per_atom_of_its_element": {"Ca 3d": 0.22, "In 5s": 0.076, "In 5p": 0.42, "Sn 5s": 0.033, "Sn 5p": 0.22}}, "structure": {"cell": {"a": 4.925, "c": 4.571}, "sites": [["Ca", "2e", 0, 0.5, 0.5], ["In", "1a", 0, 0, 0], ["Sn", "1c", 0.5, 0.5, 0]], "relaxed_in": "r²SCAN", "starting_structure": "a calculated one from the Alexandria database"}, "ground_state": {"method": "r²SCAN", "program": "our DFT code", "energy_above_hull_meV_per_atom": 60, "magnetic_order": "none"}, "notes_on_the_results": {"notes": ["Within 1.5 eV of the Fermi level the density of states, per eV and atom and averaged over about 0.1 eV, is highest (0.86) at the lower end of that range. Within 1.5 eV of the Fermi level it is lowest (0.27) at −0.15 eV.", "The remaining notes are on the crystal's structure and ground state.", "Another structure of this formula, one from Alexandria in space group P2_1/m, lies 43 meV per atom below the crystal."]}, "run_times": {"this_property": ["Our DFT code, r²SCAN single point with density of states, 2 runs (4 atoms, 392 k-points, 2,535-point k-mesh for the density of states): 39 s each on 4 vCPUs (Intel Xeon).", "Of these, the runs added for the analysis of the shells (methods run: r²SCAN) used 2.6 vCPU-minutes.", "Of these, the runs added for the analysis of the Fermi level (methods run: r²SCAN) used 2.6 vCPU-minutes.", "A calculation may also rest on runs that weren't added for it."]}}